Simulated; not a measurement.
{"formula": "GdSc3(BO3)4", "space_group": "P-1", "property": "relaxed structure and formation energy", "method": {"name": "r²SCAN", "program": "dft", "known_error": "On oxides and halides in our tests, it missed measured formation enthalpies by 0.07 eV per atom and volumes by 1% on average. Its competing phases and elements may have used any of our builds. Put on one zero, their energies agreed within 0.13 meV per atom in nine of ten, but about one magnetic run in fifty ended in another state."}, "notes": ["A learned potential took the relaxation's first steps, and DFT finished it. No distortion of lower symmetry was looked for, except any that an order of spins or orbitals brings, so the crystal may be unstable against one.", "The hull is built from a list of measured and predicted phases of these elements, in the same method. Most of those were relaxed by a learned potential and then loosely by DFT, which in a few left the potential's cell as it was.", "In our tests the cohesive energies of 22 transition metals missed by 0.4 eV per atom on average, and a compound carries its elements' errors in proportion.", "A label such as Sc1 counts that element's sites, in the structure's order.", "The gap in r²SCAN is typically 20 to 30% too narrow, by our tests.", "r²SCAN can choose the wrong magnetic order, or give one to a crystal that really has none."], "caution": "Some of these results are doubtful; see the notes after them.", "values": {"formation_energy_eV_per_atom": -3.263, "energy_above_hull_meV_per_atom": 19, "cohesive_energy_eV_per_atom": 7.01, "band_gap_eV": 4.63, "density_g_per_cm3": 4.13, "volume_Å3_per_atom": 10.6, "magnetic_order": "ferromagnetic", "kind_of_order_is_decided_in_this_method": false, "net_moment_μB_per_formula_unit": 7.0, "dimensions_of_bonding": 3, "is_polar": false, "nearest_neighbours_Å": {"B–O": 1.37, "Sc–O": 2.06, "Gd–O": 2.3}, "neighbours": {"Gd": "6 O (4 at 2.30 and 2 at 2.31 Å) [GdO₆ octahedron, angles 85 to 95°]", "Sc1 and Sc2": "6 O at 2.06 to 2.21 Å [ScO₆ octahedron, angles 86 to 94°]", "Sc3": "6 O (4 at 2.16 and 2 at 2.17 Å) [ScO₆ octahedron]", "B1 and B2": "3 O at 1.37 to 1.38 Å", "O1, O4 and O5": "1 B at 1.38 Å and 2 Sc at 2.14 to 2.21 Å", "O2, O3 and O6": "1 B at 1.37 to 1.38 Å, 1 Sc at 2.06 to 2.10 Å and 1 Gd at 2.30 to 2.31 Å"}, "shortest_distances_of_other_pairs_Å": {"Gd–Sc": 3.82, "Sc–Sc": 3.82}, "lowest_mixture_of_other_formulas": [{"formula": "ScBO3", "space_group": "R-3c", "share_of_atoms": 0.75, "formation_energy_eV_per_atom": -3.273, "structure_is_from": "the Materials Project"}, {"formula": "GdBO3", "space_group": "C2/c", "share_of_atoms": 0.25, "formation_energy_eV_per_atom": -3.31, "structure_is_from": "the Materials Project"}], "energy_above_that_mixture_meV_per_atom": 19}, "structure": {"cell": {"a": 4.824, "b": 5.928, "c": 7.684, "alpha": 105.29, "beta": 90.21, "gamma": 90.07}, "sites": [["Gd", "1a", 0, 0, 0], ["Sc", "1b", 0, 0, 0.5], ["Sc", "1e", 0.5, 0.5, 0], ["Sc", "1h", 0.5, 0.5, 0.5], ["B", "2i", 0.0029, 0.4916, 0.7451], ["B", "2i", 0.4966, 0.9959, 0.2608], ["O", "2i", 0.1433, 0.3531, 0.5996], ["O", "2i", 0.1528, 0.6216, 0.8901], ["O", "2i", 0.2127, 0.9959, 0.2674], ["O", "2i", 0.2835, 0.494, 0.2513], ["O", "2i", 0.3502, 0.8531, 0.6067], ["O", "2i", 0.377, 0.152, 0.8857]], "relaxed_in": "r²SCAN", "before_relaxation": {"source": "a guess, made by putting other elements into another crystal's structure, and relaxing or resizing it with learned potentials", "space_group": "P-1", "cell": {"a": 4.834, "b": 5.952, "c": 7.684, "alpha": 105.35, "beta": 90.14, "gamma": 90.01}, "sites": [["Gd", "1a", 0, 0, 0], ["Sc", "1b", 0, 0, 0.5], ["Sc", "1e", 0.5, 0.5, 0], ["Sc", "1h", 0.5, 0.5, 0.5], ["B", "2i", 0.0035, 0.4922, 0.7454], ["B", "2i", 0.4972, 0.9942, 0.2606], ["O", "2i", 0.1433, 0.3529, 0.5996], ["O", "2i", 0.153, 0.6224, 0.89], ["O", "2i", 0.2133, 0.9924, 0.2663], ["O", "2i", 0.283, 0.4923, 0.2511], ["O", "2i", 0.3513, 0.8538, 0.6066], ["O", "2i", 0.3745, 0.153, 0.8855]]}}, "notes_on_the_results": {"notes": ["The lowest orders that were compared lie within 1 meV per magnetic atom of each other, so in this method the crystal would order only below about 10 K, if at all, unless other pairs of spins couple more strongly.", "Through its 6 O, Gd shares corners with 6 Sc and 6 B. Through its 6 O, Sc1 shares corners with 2 Gd, 4 Sc (Sc–O–Sc 125°) and 6 B. Through its 6 O, Sc2 shares corners with 4 Gd, 2 Sc (Sc–O–Sc 123°) and 6 B. Through its 6 O, Sc3 shares corners with 6 Sc (Sc–O–Sc 123 to 125°) and 6 B. Through its 3 O, B1 shares corners with 1 Gd and 5 Sc. Through its 3 O, B2 shares corners with 2 Gd and 4 Sc.", "The formation energy is relative to ferromagnetic hcp Gd, hcp Sc (ferromagnetic in r²SCAN, unlike the real metal; the moments lower that metal by about 40 meV per Sc atom), α-rhombohedral B and O₂ molecules.", "Another structure of this formula, one built by analogy with a form of CeSc₃B₄O₁₂, in space group R32, lies 11 meV per atom below the crystal. That structure has a formation energy of −3.274 eV per atom and 10.9 Å³ per atom, and is listed with 20 atoms in its primitive cell. On its own mesh of k-points, that structure's gap is 4.0 eV in r²SCAN (a full calculation may find another magnetic order, and a gap that differs by about 1 eV).", "The relaxed crystal is itself among the listed phases, one built by analogy with a form of TbSc₃B₄O₁₂.", "The magnetic order is undecided, since the lowest states are too close to rank with confidence.", "The gap depends on the order: in r²SCAN and on the same k-points, another state, with opposed spins and no net moment, has a gap that is 0.07 eV wider.", "Whether the band gap is direct is left open, since the calculated cell is nearly 2 copies of a smaller one, whose bands it folds together."]}, "run_times": {"relaxation_and_ground_state": ["The learned potential PET-OMat, first guess at the structure, which DFT may not use (20 atoms): 10 s on 4 vCPUs (Intel Xeon).", "r²SCAN single point, 13 runs (spin-polarised): from 8 s (20 atoms, 36 k-points, light settings) to 47 s (40 atoms, 96 k-points) on 16 vCPUs (Intel Xeon), summing to 3.7 min.", "r²SCAN single point, 2 runs (20 atoms, 32 k-points, spin-polarised, light settings): 13 s each on 4 vCPUs (Intel Xeon).", "r²SCAN relaxation (20 atoms, 48 k-points, spin-polarised, 5 steps): 24 s on 16 vCPUs (Intel Xeon).", "r²SCAN single point with band energies, 2 runs (20 atoms, 192 k-points, spin-polarised): 29 s (bands at 31 k-points) and 48 s (bands at 186 k-points) on 16 vCPUs (Intel Xeon).", "Together these used 89 vCPU-minutes."]}}